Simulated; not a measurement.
{"formula": "Ba3Sr2Si2N6", "space_group": "C2/c", "property": "electric field gradients and quadrupole couplings", "method": {"name": "r²SCAN", "program": "dft", "known_error": "In our tests on 74 crystals, 83 quadrupole couplings of various elements lay typically 10% from the measured ones, and within 25% four times in five, though small ones can be far off."}, "notes": ["The gradients are for atoms at rest. Vzz is the tensor's principal value of largest size. A coupling is the size of eQVzz/h, for the isotope's tabulated quadrupole moment Q (Stone, IAEA, INDC(NDS)-0833, 2021). A site's number counts its element's sites in the structure's order.", "The remaining notes are on the crystal's structure and ground state.", "The gap in r²SCAN is typically 20 to 30% too narrow, by our tests."], "caution": "Some of these results are doubtful; see the notes after them.", "values": {"sites": {"Ba1": {"Vzz_1e21_V_per_m2": 10.6, "asymmetry": 0.79, "isotope": "137Ba", "quadrupole_coupling_size_MHz": 60.3, "highest_NQR_line_MHz": 33.1}, "Ba2": {"Vzz_1e21_V_per_m2": 11.7, "asymmetry": 0.84, "isotope": "137Ba", "quadrupole_coupling_size_MHz": 66.9, "highest_NQR_line_MHz": 37.2}, "Sr": {"Vzz_1e21_V_per_m2": 12.4, "asymmetry": 0.69, "isotope": "87Sr", "quadrupole_coupling_size_MHz": 91.2, "highest_NQR_line_MHz": 14.6}, "Si": {"Vzz_1e21_V_per_m2": 3.01, "asymmetry": 0.54}, "N1": {"Vzz_1e21_V_per_m2": -1.17, "asymmetry": 0.51, "Vzz_axis": "at 84° to its shortest bond (to Si)", "isotope": "14N", "quadrupole_coupling_size_MHz": 0.579, "highest_NQR_line_MHz": 0.509}, "N2": {"Vzz_1e21_V_per_m2": -1.29, "asymmetry": 0.94, "Vzz_axis": "at 79° to its shortest bond (to Si)", "isotope": "14N", "quadrupole_coupling_size_MHz": 0.636, "highest_NQR_line_MHz": 0.627}, "N3": {"Vzz_1e21_V_per_m2": 1.63, "asymmetry": 0.58, "Vzz_axis": "at 50° to its shortest bond (to Si)", "isotope": "14N", "quadrupole_coupling_size_MHz": 0.804, "highest_NQR_line_MHz": 0.719}}}, "structure": {"cell": {"a": 10.289, "b": 6.895, "c": 13.564, "beta": 100.5}, "sites": [["Ba", "4e", 0, 0.1032, 0.25], ["Ba", "8f", 0.0576, 0.2336, 0.9918], ["Sr", "8f", 0.1548, 0.4377, 0.7128], ["Si", "8f", 0.2235, 0.3561, 0.4241], ["N", "8f", 0.0683, 0.4482, 0.3744], ["N", "8f", 0.1601, 0.0841, 0.6509], ["N", "8f", 0.2168, 0.0943, 0.4447]], "relaxed_in": "r²SCAN", "starting_structure": "a guess, made by putting other elements into another crystal's structure, and relaxing or resizing it with learned potentials"}, "ground_state": {"method": "r²SCAN", "program": "dft", "energy_above_hull_meV_per_atom": 0, "magnetic_order": "none"}, "notes_on_the_results": {"notes": ["By Löwdin's projections, N1's p orbital along the axis of Vzz holds 1.49 electrons, and the two across it 1.43 each on average; N2's p orbital along the axis of Vzz holds 1.49 electrons, and the two across it 1.43 each on average; N3's p orbital along the axis of Vzz holds 1.40 electrons, and the two across it 1.50 each on average. These counts move charge from anions to cations, so they compare only between sites with like neighbours, and to about 0.03 electron. In our tests an imbalance of under 0.2 electron followed the gradient poorly.", "Where the asymmetry is near 1, Vzz's sign and axis say little."]}, "run_times": {"this_property": ["r²SCAN single point with electric field gradients (26 atoms, 100 k-points): 12 s on 16 vCPUs (AMD EPYC).", "r²SCAN single point (26 atoms, 100 k-points): 17 s on 16 vCPUs (AMD EPYC).", "Together these used 7.7 vCPU-minutes."]}}